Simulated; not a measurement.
{"formula": "Sr4Ir6O19", "space_group": "I23", "property": "a calculation that gave no result", "of": {"calculation": "the phonons' Boltzmann equation", "settings": {"functional": "r2SCAN", "temperature": 300, "grain": 100}}, "method": {"name": "the phonons' Boltzmann equation, for the crystal as relaxed in r²SCAN", "program": "dft"}, "notes": ["The remaining notes are on the crystal's structure and ground state.", "Without a U, r²SCAN can turn an insulating oxide or halide with moments into a metal.", "The magnetic orders were compared without spin–orbit coupling, which is strong on Ir, and can change which is lowest.", "r²SCAN can give a metal moments that are too large, or that the real one lacks, and can choose the wrong order."], "caution": "The crystal's structure or ground state is in some doubt; see the notes after the results.", "structure": {"cell": {"a": 9.273}, "sites": [["Sr", "8c", 0.1488, 0.1488, 0.1488], ["Ir", "12e", 0.1613, 0.5, 0], ["O", "2a", 0, 0, 0], ["O", "12d", 0.3595, 0, 0], ["O", "24f", -0.0039, 0.2918, 0.3397]], "relaxed_in": "r²SCAN", "starting_structure": "a calculated one from the Alexandria database"}, "ground_state": {"method": "r²SCAN", "program": "dft", "energy_above_hull_meV_per_atom": 0, "magnetic_order": "antiferromagnetic"}, "notes_on_the_results": {"notes": ["The conductivity isn't settled, since in 2 of the first 2 pairs of displaced supercells the electrons settled with other magnetic moments than the crystal's at rest. The supercells have other k-points and another smearing than the ground state, which can change a metal's moments too.", "The remaining notes are on the crystal's structure and ground state.", "Spin–orbit coupling takes the ground state's density of states at the Fermi level from 0.20 to 0.41 per eV per atom.", "By the formula's charges, its Ir has four 5d electrons, and in an octahedron spin–orbit coupling usually leaves such an ion with no moment (J = 0). So the real crystal may well have no moments on Ir, and no order of them. In our tests K₂OsBr₆ and Ba₂YIrO₆ kept their moments even with the coupling, though both are really non-magnetic (Warzanowski et al., doi:10.1103/PhysRevB.108.125120, 2023; and Hammerath et al., arXiv:1707.06027, 2017)."]}, "run_times": {"this_calculation": ["Drawing of randomly displaced supercells: 4 s on 4 vCPUs (AMD EPYC).", "r²SCAN single point, 2 runs (290 atoms, 2×2×2 k-mesh, spin-polarised): 12 to 21 min each on 32 vCPUs (Intel Xeon).", "r²SCAN single point, 2 runs (174 atoms, 12 k-points, spin-polarised): 5.3 to 5.6 min each on 16 vCPUs (AMD EPYC).", "Together these used 21 vCPU-hours."]}}